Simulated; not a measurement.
{"formula": "Sc2Mg2InGa", "space_group": "P-6m2", "property": "magnetic moments under pressure", "method": {"name": "r²SCAN, from cells of slightly less and more volume with the shape and atoms relaxed, at 0 K", "program": "dft", "known_error": "In our tests of r²SCAN on three strongly magnetic metals, the net moment's fall with pressure was within 12% of the measured one in two of them, but three times too small in YFe₂, and in 29 crystals whose d ln m/d ln V was 1 or more, another meta-GGA found no magnetic order in half, and typically differed by a factor of two in the rest."}, "caution": "The crystal's structure or ground state is in some doubt; see the notes after the results.", "values": {"log_moment_slope_with_log_volume": null, "hydrostatic_bulk_modulus_GPa": 65.1}, "structure": {"cell": {"a": 4.715, "c": 6.527}, "sites": [["Sc", "2g", 0, 0, 0.2449], ["Mg", "1c", "1/3", "2/3", 0], ["Mg", "1f", "2/3", "1/3", 0.5], ["In", "1d", "1/3", "2/3", 0.5], ["Ga", "1e", "2/3", "1/3", 0]], "relaxed_in": "r²SCAN", "starting_structure": "a calculated one from the Open Quantum Materials Database"}, "ground_state": {"method": "r²SCAN", "program": "dft", "energy_above_hull_meV_per_atom": 47, "magnetic_order": "ferromagnetic", "kind_of_order_is_decided_in_this_method": false}, "notes_on_the_results": {"notes": ["With 2% less and more volume (steps of 0.02 in ln V), and the shape and atoms relaxed, in the same magnetic order, the pressure changes by +1.36 and −1.25 GPa, which is a bulk modulus of 65.1 GPa. Each 1% of volume changes a by 0.30% and c by 0.40%.", "The moments are too weak for a slope, at 0.039 μB per atom. From the squeezed cell to the stretched one, the integral of the spin density's size is 0.040, 0.039 and 0.037 μB per atom.", "The remaining notes are on the crystal's structure and ground state.", "The magnetic order is undecided, since the lowest states are too close to rank with confidence. DFT often gives a metal weak moments that the real one lacks, so this one's may not be real."]}, "run_times": {"this_property": ["r²SCAN relaxation in a fixed cell, 5 runs (6 atoms, 968 k-points, spin-polarised): from 11 s (1 step) to 24 s (3 steps) on 16 vCPUs, summing to 85 s."]}}